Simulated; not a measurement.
{"molecule": "PtMe3(NH2)", "what": "The cross section and rate for the ionisation of amidotrimethylplatinum by electrons, with its polarisability, in the gas", "formula": "C3H11NPt", "ligands": {"Me": "methyl", "NH2": "amido"}, "about": "Each species is calculated as one molecule in vacuum, in its lowest form found. Molecules are chosen to fill series, and some have never been made.", "series": ["The ions of MMe3(NH2), in the gas", "The ions of PtMe3X, in the gas"], "method": {"structure": "The lowest form found of the neutral, a singlet, from starts that the learned potential OrbMol-v2 proposed. It was relaxed in ωB97X-D3(BJ), in PySCF.", "cross_section": "The binary-encounter-Bethe (BEB) model of Kim and Rudd (Phys. Rev. A 50, 3954), a formula with no fitted constant, on the binding and kinetic energies of Hartree–Fock orbitals from PySCF 2.15.1. Those are in def2-TZVP. The level with the largest share (98%) of the orbital that ωB97X-D3(BJ)'s ion lacks is moved to ωB97M-V's vertical ionisation energy, as is any that lies above that, and the others keep Hartree–Fock's energies, which are often too deep. The rates depend strongly on those levels, so they're rougher than the peak. It's the total over all the ions that a collision gives, but leaves out excitation followed by autoionisation. Orbitals of like energies are listed together. Atoms beyond Ne have that basis uncontracted, and SBKJC core potentials, after Huo and Kim (Chem. Phys. Lett. 319, 576). Ionisation from those cores is left out.", "on_G₀W₀'s_levels": "The same sum, on ωB97X-D3(BJ)'s orbitals in that basis, with their binding energies from PySCF's G₀W₀ (density-fitted, by analytic continuation), and with no level moved. Each estimates a band of the photoelectron spectrum, without spin–orbit coupling, though beyond about 20 eV a real band often breaks up into satellites. Levels that DFT puts deeper than 40 eV only keep DFT's energies, and are marked so. A level's make-up is Löwdin's, in the free atoms' orbitals.", "dipole_and_polarisability": "ωB97M-V without its VV10 term, in PySCF, with all electrons in x2c-TZVPPall and diffuse functions. The polarisability is the electronic part alone, from the dipole in small static fields."}, "checks_against_measurements": ["On 1 measured peak cross section of a transition metal's compound, BEB on Hartree–Fock's levels is off by 0.30 Å² (2.0%), but that is too few to judge. BEB on G₀W₀'s levels is off by 9.7%.", "The rates, and the cross sections away from the peak, aren't checked.", "On 23 measured first photoelectron bands of transition metals' compounds (mostly closed shells), G₀W₀ is off by a mean of 0.25 eV (2.6%) and at most 0.7 eV, which passes the limit of 5% that was set beforehand. Their deeper levels aren't checked.", "On 16 measured polarisabilities (of hydrides, halides, three metallocenes and OsO4), ωB97M-V is off by a mean of 0.31 Å³ (3.6%), which passes the limit of 6% that was set beforehand, as do its trends. It had no case like this one, so this counts as unchecked."], "vertical_ionisation_energy_eV": {"ωB97M-V": 8.35, "PBE0-D3(BJ)": 8.21, "r²SCAN-D4": 8.13, "B2GP-PLYP-D3(BJ)": 8.32, "CCSD(T)": 8.41}, "Hartree–Fock_orbitals_[binding_eV,kinetic_eV,electrons]": [[9.4, 39.5, 2, "moved to the ionisation energy"], [9.9, 50.3, 2], [11.7, 39.9, 2], [12.1, 57.2, 4], [13.1, 42.4, 2], [13.2, 46.7, 2], [14.4, 29.8, 4], [14.8, 27.9, 2], [15.4, 32.6, 2], [16.1, 30.8, 4], [16.6, 37.8, 2], [17.5, 34.1, 2], [24.5, 35.0, 2], [25.1, 34.6, 2], [25.7, 32.4, 2], [29.3, 49.5, 2], [71.8, 64.0, 6], [121.9, 49.1, 2], [305.6, 436.0, 6], [422.1, 601.9, 2]], "BEB_cross_section_Å²": {"10 eV": 0.302, "12 eV": 0.882, "15 eV": 2.49, "20 eV": 6.37, "30 eV": 11.9, "50 eV": 16.6, "70 eV": 17.6, "100 eV": 17.3, "200 eV": 13.9, "500 eV": 8.22, "1000 eV": 5.0}, "its_peak": {"eV": 76, "Å²": 17.7}, "BEB_rate_coefficient_for_Maxwellian_electrons_m³_per_s": {"kT = 2 eV": {"value": 5.3e-16, "with_the_methods'_highest_and_lowest_ionisation_energies": [5.2e-16, 5.8e-16]}, "kT = 3 eV": {"value": 3.8e-15, "with_the_methods'_highest_and_lowest_ionisation_energies": [3.8e-15, 4e-15]}, "kT = 5 eV": {"value": 2.4e-14, "with_the_methods'_highest_and_lowest_ionisation_energies": [2.3e-14, 2.4e-14]}, "kT = 10 eV": {"value": 1.2e-13, "with_the_methods'_highest_and_lowest_ionisation_energies": [1.2e-13, 1.2e-13]}}, "on_G₀W₀'s_levels": {"G₀W₀_levels_[binding_eV,kinetic_eV,electrons,make-up]": [[8.5, 41.0, 2, "77% N 2p"], [8.5, 53.2, 2, "48% Pt 5d, 20% N 2p"], [9.8, 59.6, 4, "78% Pt 5d"], [10.8, 38.8, 2, "56% C 2p, 20% Pt 5d"], [12.0, 40.2, 2, "36% Pt 5d, 34% C 2p"], [12.4, 43.2, 2, "43% C 2p, 40% Pt 5d"], [13.2, 35.2, 2, "49% C 2p, 25% H 1s"], [13.3, 29.4, 2, "55% C 2p, 37% H 1s"], [13.8, 28.4, 2, "57% C 2p, 37% H 1s"], [14.0, 32.6, 2, "38% C 2p, 23% H 1s"], [14.7, 29.7, 4, "44% C 2p, 30% H 1s"], [14.7, 37.4, 2, "29% Pt 5d, 29% C 2p"], [15.9, 33.4, 2, "40% N 2p, 26% H 1s"], [21.4, 36.1, 2, "52% C 2s, 39% H 1s"], [22.0, 35.3, 2, "53% C 2s, 39% H 1s"], [22.6, 33.4, 2, "52% C 2s, 38% H 1s"], [25.2, 50.3, 2, "62% N 2s, 29% H 1s"], [63.8, 64.5, 6, "99% Pt 5p", "DFT's"], [109.7, 50.3, 2, "97% Pt 5s", "DFT's"], [279.6, 435.6, 6, "99% C 1s", "DFT's"], [391.1, 601.5, 2, "100% N 1s", "DFT's"]], "BEB_cross_section_Å²": {"10 eV": 0.484, "12 eV": 1.58, "15 eV": 3.99, "20 eV": 8.75, "30 eV": 15.1, "50 eV": 19.9, "70 eV": 20.8, "100 eV": 20.1, "200 eV": 15.9, "500 eV": 9.34, "1000 eV": 5.66}, "its_peak": {"eV": 72, "Å²": 20.8}, "BEB_rate_coefficient_for_Maxwellian_electrons_m³_per_s": {"kT = 2 eV": 8.4e-16, "kT = 3 eV": 5.7e-15, "kT = 5 eV": 3.3e-14, "kT = 10 eV": 1.6e-13}, "agreement": "Its first level, at 8.50 eV, is 2% above ωB97M-V's vertical ionisation energy without its spin–orbit shift. Its peak is 18% above that on Hartree–Fock's levels, and its rate at kT = 3 eV is 51% above theirs."}, "in_ωB97M-V": {"dipole_moment_D": 0.08, "mean_polarisability_Å³": 14.0}, "atoms_in_ωB97X-D3(BJ)_Å": "Pt 0.000 0.000 0.000; C -1.307 1.217 -0.984; H -2.244 1.249 -0.399; H -1.512 0.732 -1.953; H -0.985 2.254 -1.163; C 0.287 1.769 0.986; H -0.640 2.109 1.479; H 0.650 2.589 0.348; H 1.047 1.560 1.758; C 1.539 0.387 -1.220; H 2.437 0.501 -0.596; H 1.653 -0.462 -1.908; H 1.340 1.311 -1.779; N 0.524 -1.898 0.062; H 0.073 -2.595 0.639; H 1.284 -2.322 -0.451", "run_times": ["ωB97X-D3(BJ) relaxations of a neutral species, with its vibrations, and its single points in four functionals and with spin–orbit coupling, and its ions at that structure, its Hartree–Fock orbitals and its dipole in small fields, in PySCF (16 atoms): 635 s on 8 vCPUs (AMD EPYC).", "ωB97X-D3(BJ) single points of a neutral and its cation, with the neutral's Hartree–Fock orbitals and G0W0 levels, in PySCF (16 atoms): 90 s on 8 vCPUs (Intel Xeon)."]}